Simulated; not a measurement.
{"formula": "Y2Se3", "space_group": "Fddd", "property": "point defect", "of": {"defect": "Se vacancy", "site": ["Se", "16e", 0.368, 0.125, 0.125]}, "method": {"name": "HSE06 supercell at one k-point, with the atoms held where r²SCAN+rVV10 left them after a search in PBEsol, and corrected for its size", "program": "VASP 6.6.1, with our DFT code for the band gap and the permittivities, and pydefect 0.10.1 for the correction", "known_error": "Seven anion vacancies' levels were 0.5 eV from measured ones on average."}, "notes": ["Charges from +2 to 0 were calculated, in a supercell of 60 atoms whose images lie 11.5 Å apart. There, at one mean-value k-point, away from Γ, VASP relaxed seven defect structures with PBEsol, and then, with r²SCAN+rVV10, the best at each charge that the defect held. A relaxation stops, often at its first step in the second functional, once it is predicted to gain under 4 meV more in the first or 8 meV in the second, and that gain is counted. One that runs out of steps may have up to 50 meV left. The size correction (after Kumagai and Oba) uses a static permittivity of 14.3 to 15.1 by axis. Of two sites it is on the one that is lowest at a charge of +2, by 0.12 eV in PBEsol. Its other charges were started only there, and on another site its levels may differ.", "The remaining notes are on the crystal's structure and ground state.", "The gap in r²SCAN+rVV10 is typically 20 to 30% too narrow, by our tests."], "caution": "Some of these results are doubtful; see the notes after them.", "structure": {"origin_choice": 2, "cell": {"a": 8.176, "b": 11.46, "c": 24.404}, "sites": [["Y", "16g", 0.125, 0.125, 0.0409], ["Y", "16g", 0.125, 0.125, 0.3779], ["Se", "16e", 0.368, 0.125, 0.125], ["Se", "32h", 0.1178, 0.3729, 0.2063]], "relaxed_in": "r²SCAN+rVV10", "starting_structure": "a calculated one from the Materials Project"}, "values": {"host_band_gap_eV": 2.07, "stable_charges": [2, 1, 0], "further_charges_may_be_stable": true, "transition_levels": [{"charges": "+2/+1", "above_valence_band_eV": 1.54, "below_conduction_band_eV": 0.53}, {"charges": "+1/0", "above_valence_band_eV": null, "below_conduction_band_eV": null}]}, "ground_state": {"method": "r²SCAN+rVV10", "program": "our DFT code", "energy_above_hull_meV_per_atom": 0, "magnetic_order": "none"}, "notes_on_the_results": {"notes": ["VASP then ran HSE06 on four of the defect's structures and on the perfect cell, with the atoms held. Those are the states that were stable in r²SCAN or might become so, and the hybrid hasn't tested any other charge. The valence-band top is the perfect cell's highest level, moved by r²SCAN's step from its k-point to the true top, and the gap of 2.1 eV is HSE06's by our DFT code.", "As the Fermi level rises through the gap, the defect's charge goes from +2 to +1, then 0. (+2/+1) lies 1.54 eV above the valence-band top and 0.53 eV below the conduction-band bottom. (+1/0) isn't settled: at a charge of 0, a further electron may well be held like the one before it, but this method can't show by how much. It isn't known whether the defect can turn negative.", "Counting from the valence-band top, the study from r²SCAN+rVV10's energies, in the same gap, has (+2/+1) at 1.37 eV; (+1/0) not settled.", "At a charge of +2, its 4 nearest Y (at first 2.86 Å away) move about 0.25 Å outwards. At a charge of +1, with one unpaired electron and 87% of the atoms' spin on four Y, its 4 nearest Y (at first 2.86 Å away) move about 0.1 Å outwards.", "These further numbers aren't settled. By HSE06's own states, at +2, +1 and 0, (+1/0) lies 0.14 eV inside the conduction band."]}, "run_times": {"this_property": ["Our DFT code, r²SCAN single point (20 atoms, 25 k-points): 19 s on 4 vCPUs (AMD EPYC).", "Our DFT code, r²SCAN single point (20 atoms, 96 k-points): 13 s on 16 vCPUs (AMD EPYC).", "Our DFT code, r²SCAN single point with band energies (20 atoms, 25 k-points, bands at 33 k-points): 14 s on 16 vCPUs (AMD EPYC).", "Our DFT code, r²SCAN single point with band energies (20 atoms, 25 k-points, bands at 8 k-points): 22 s on 4 vCPUs (AMD EPYC).", "Our DFT code, HSE06 single point with band energies (20 atoms, 25 k-points, bands at 1 k-point): 2.8 min on 32 vCPUs (AMD EPYC).", "Our DFT code, r²SCAN single point with band energies (20 atoms, 32 k-points, bands at 4 k-points): 20 s on 4 vCPUs (AMD EPYC).", "Our DFT code, r²SCAN DFPT Γ-point phonons, permittivity and Born charges with their ground state (20 atoms, 32 k-points, further k-points of its own for the field's response): 2.4 min on 16 vCPUs (AMD EPYC).", "pydefect, finite-size charge corrections, 8 runs: 2 to 3 s each on 4 vCPUs (AMD EPYC), summing to 22 s.", "Its runs, timed or not, include those on the perfect crystal, and the semilocal search for the defect's structures."]}}